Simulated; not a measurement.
{"material": "amorphous SiO₂/largely crystalline HfO₂ with an oxide layer of 50% Ga and 50% Gd", "family": "dipole layers between amorphous silica and largely crystalline hafnia", "design": {"dopant": "Ga", "codopant": "Gd", "share": 50}, "added_cations_1e14_per_cm2": {"Ga": 3.63, "Gd": 3.63}, "method": "Learned potentials made this structure. NEP89 quenched the two films, and PET-MAD relaxed them, and then, with every mass set to 25 u, melted the middle of the stack at 5000 K, held it at 3200 K for 4.5 ps, cooled it to 1400 K in 9 ps and then to 100 K, and relaxed it. r²SCAN in VASP at 420 eV (PAW, Γ point, dipole correction) then relaxed it for up to 12 steps, towards 0.12 eV/Å. Atoms tagged 0 stayed where the potentials put them, and those tagged 2 moved as one body. A threshold shift is the vacuum step of a blank, which is the same stack with a layer of HfO₂, less this stack's. The learned potential is poor for open 4f shells, so it melted Y in place of Gd, and only the DFT relaxation tells the two apart. There Gd is trivalent, with its 4f electrons held in the core, so their levels are left out of the gap. Our DFT code has no PAW file of Eu, Gd or Yb with 4f in the core, so VASP calculated these cells. The undoped ones are our DFT code's.", "check_against_measurements": "This method missed its check: for six elements, differences between mean shifts were 0.32 V off, where 0.25 was allowed and predicting no change gives 0.44. That supports a large change's direction, and not its size. The other quantities are unchecked. No measured shift was compared for Ga. Measured with Gd alone, in other stacks: about −0.35 V from a cap of unknown dose, though +0.11 V without the gate's silicon overlayer (Caraveo-Frescas et al., Applied Physics Letters, 2012).", "limits": "There is no silicon channel, gate metal or fixed charge, and the layer was put at the interface by hand. The potentials have no explicit long-range electrostatics. PET-MAD's energies favour large dipoles more than r²SCAN's do, so it probably exaggerates differences between layers. The slab's free faces can set its gap. The melt's height is fixed by an assumed volume for each oxide, which the added thickness mostly repeats.", "note": "This is one small glass. Its step scatters from glass to glass by 0.6 to 1.2 V, depending on the layer, so only the mean of many is a prediction. A state's shares are of its weight inside VASP's PAW spheres, and another division would give other shares.", "zero_of_the_shifts": "The blank only adds HfO₂ to HfO₂, which should shift nothing, yet its vacuum step lies 0.26 ± 0.05 V from that of the stack with no layer, for an unknown cause. So the zero of these shifts is unsure by about that much, and those from the blank were mostly more negative than the measured ones. This layer's mean shift is negative from the blank and positive from the stack with no layer, so the calculation doesn't show which way it moves a threshold.", "threshold_shift_of_all_cells_V": {"mean": -0.247, "standard_error": 0.072, "cells": 127, "mean_from_the_stack_with_no_layer": 0.017}, "r2SCAN": {"vacuum_step_hafnia_less_silica_eV": -0.416, "slab_gap_eV": 3.891, "highest_filled_state_shares": {"O": 0.95, "Si": 0.0, "Hf": 0.05, "Ga": 0.0, "Gd": 0.0}, "lowest_empty_state_shares": {"O": 0.36, "Si": 0.04, "Hf": 0.06, "Ga": 0.37, "Gd": 0.17}, "threshold_shift_V": -1.001, "largest_force_left_eV_per_angstrom": 0.069, "dopants": {"Ga": {"effective_coordination_number": 3.89, "oxygen_bond_angstrom": 1.875, "share_of_its_oxygens_on_Si": 0.54, "share_of_its_oxygens_on_Hf": 0.31}, "Gd": {"effective_coordination_number": 5.58, "oxygen_bond_angstrom": 2.329, "share_of_its_oxygens_on_Si": 0.65, "share_of_its_oxygens_on_Hf": 0.41}}, "Si_O_Si_bridges": 38, "oxygens_on_one_Si": 20, "O_O_bonds": 0}, "structure_from_the_learned_potentials": {"cell_angstrom": [10.5, 10.5, 29.0], "elements": "O O O O O O Si O O O O O Si Si O O Si O O Si O O Si Si O O O Si O Si Si O O O O O Si O O O Si O O Si Si Si O Si Si Si Si Si O O Si Si O O O O O Si O O Si O O O O O O O Hf O Hf Hf O Hf Hf Hf O Hf O O O O O O O Hf Hf O Hf Hf O O O O Hf O O O Hf O O O O Hf O O O O O Hf O O O Hf Hf Hf O Hf O O O Hf Hf O O O O O O O O O O Hf Hf O O O Hf O Ga O Gd O Gd O Gd O O O Ga O O O Gd O O O Ga Ga", "tags": "11011101000011110100001111110101011001101010001011111001111110011000000121112121222212212121211121221121211211122111211112222122112212222121112211111111111111111111", "positions_angstrom": [[7.941, 4.374, 11.045], [4.565, 9.306, 12.75], [5.738, 10.232, 6.3], [3.481, 3.824, 12.444], [1.488, 4.372, 13.989], [4.156, 0.581, 10.81], [6.43, 6.566, 7.529], [1.368, 5.444, 11.529], [1.25, 0.537, 7.414], [0.655, 1.933, 5.293], [3.642, 8.702, 6.739], [6.142, 5.999, 9.05], [3.483, 1.716, 16.532], [4.899, 6.445, 9.99], [10.068, 1.321, 9.17], [2.09, 0.83, 16.294], [0.728, 7.141, 7.93], [2.274, 1.976, 9.411], [9.621, 7.134, 5.383], [8.644, 1.46, 8.268], [10.139, 5.967, 7.687], [3.02, 0.403, 5.621], [4.916, 4.075, 11.678], [9.97, 9.675, 14.731], [9.151, 8.445, 14.008], [8.423, 1.909, 11.821], [10.383, 7.74, 11.772], [1.832, 4.137, 12.397], [0.461, 9.756, 5.188], [7.199, 3.156, 16.794], [0.999, 1.764, 8.45], [4.358, 4.992, 10.449], [2.16, 6.698, 7.277], [0.992, 7.198, 9.527], [5.862, 2.846, 11.123], [4.944, 6.432, 6.814], [1.363, 0.512, 5.797], [7.751, 2.391, 9.258], [10.355, 0.244, 13.561], [7.773, 0.113, 8.042], [3.126, 0.509, 9.553], [8.379, 9.39, 5.871], [6.45, 8.372, 14.615], [7.14, 9.61, 6.928], [4.124, 10.233, 6.678], [3.674, 7.267, 7.449], [4.832, 0.905, 16.227], [10.28, 2.947, 6.278], [1.22, 7.031, 11.112], [8.934, 7.892, 12.494], [3.967, 7.729, 12.456], [7.497, 2.814, 10.808], [1.08, 2.727, 12.084], [0.056, 8.493, 7.334], [9.87, 8.713, 5.881], [3.88, 0.313, 12.402], [7.904, 8.97, 11.852], [2.536, 7.811, 11.653], [6.842, 2.749, 15.269], [8.413, 4.15, 13.642], [9.944, 2.493, 14.842], [9.252, 5.818, 6.331], [8.962, 2.128, 6.816], [5.116, 7.278, 11.359], [7.606, 4.987, 12.515], [9.746, 4.379, 5.687], [3.961, 7.389, 9.044], [6.796, 8.162, 7.592], [7.65, 5.815, 6.736], [4.055, 0.388, 8.171], [0.745, 3.134, 7.593], [1.859, 10.114, 9.983], [5.187, 6.704, 22.282], [8.48, 4.218, 19.628], [6.981, 7.481, 16.226], [8.895, 5.707, 18.376], [5.186, 2.82, 23.755], [6.933, 8.318, 19.582], [3.436, 4.116, 23.385], [1.482, 0.611, 18.342], [1.687, 2.821, 23.758], [6.938, 9.367, 23.383], [10.437, 0.338, 21.997], [6.936, 2.867, 21.801], [7.29, 9.019, 17.533], [5.189, 8.072, 23.753], [5.186, 0.013, 23.807], [4.613, 1.377, 13.341], [3.435, 2.866, 21.8], [1.758, 5.681, 18.551], [3.437, 9.367, 23.383], [8.625, 9.508, 19.676], [6.934, 4.116, 23.385], [10.31, 3.046, 19.671], [3.386, 4.542, 18.0], [10.306, 1.706, 18.141], [3.437, 0.339, 21.993], [7.0, 6.603, 18.283], [8.685, 6.703, 22.283], [10.44, 8.117, 21.797], [1.956, 9.516, 19.553], [8.627, 1.765, 20.192], [10.437, 9.364, 23.384], [3.284, 1.822, 18.154], [3.438, 5.589, 21.996], [0.028, 9.683, 18.05], [5.182, 1.754, 20.173], [1.686, 6.703, 22.281], [0.069, 4.524, 18.121], [3.259, 3.013, 15.582], [0.083, 7.096, 18.183], [8.687, 8.072, 23.754], [8.686, 0.013, 23.812], [6.822, 2.827, 19.688], [5.26, 9.385, 19.464], [8.358, 4.278, 16.755], [10.438, 2.864, 21.803], [8.716, 0.122, 17.853], [10.483, 8.44, 19.717], [3.511, 3.126, 19.724], [1.574, 1.686, 20.105], [5.188, 1.453, 22.282], [3.438, 8.116, 21.798], [1.686, 5.262, 23.808], [5.186, 5.263, 23.81], [5.087, 5.658, 18.411], [1.686, 1.453, 22.285], [8.688, 2.822, 23.758], [5.227, 6.927, 20.142], [8.182, 6.477, 12.632], [8.683, 5.262, 23.811], [6.935, 5.589, 21.995], [1.637, 6.984, 20.178], [6.94, 8.117, 21.797], [1.686, 8.071, 23.752], [6.939, 0.341, 21.995], [1.688, 0.012, 23.81], [3.616, 8.361, 19.747], [10.436, 4.117, 23.387], [3.44, 7.05, 18.243], [5.358, 6.207, 16.346], [8.854, 6.968, 20.079], [8.689, 1.454, 22.286], [10.434, 5.589, 21.997], [8.484, 2.131, 13.729], [7.208, 0.62, 13.88], [9.98, 4.596, 15.262], [5.172, 4.288, 19.966], [1.495, 1.878, 14.334], [1.731, 4.203, 19.948], [3.394, 5.351, 15.288], [5.966, 4.862, 12.691], [3.779, 6.792, 13.725], [2.311, 0.378, 12.758], [6.787, 9.445, 13.225], [1.418, 5.977, 16.23], [7.526, 1.846, 17.76], [6.086, 3.794, 17.791], [0.533, 0.652, 11.43], [0.73, 8.876, 15.397], [9.077, 10.349, 15.902], [8.966, 6.692, 16.207], [0.264, 7.444, 16.342], [5.747, 1.35, 14.753]]}, "structure_after_r2SCAN": {"cell_angstrom": [10.5, 10.5, 29.0], "elements": "O O O O O O Si O O O O O Si Si O O Si O O Si O O Si Si O O O Si O Si Si O O O O O Si O O O Si O O Si Si Si O Si Si Si Si Si O O Si Si O O O O O Si O O Si O O O O O O O Hf O Hf Hf O Hf Hf Hf O Hf O O O O O O O Hf Hf O Hf Hf O O O O Hf O O O Hf O O O O Hf O O O O O Hf O O O Hf Hf Hf O Hf O O O Hf Hf O O O O O O O O O O Hf Hf O O O Hf O Ga O Gd O Gd O Gd O O O Ga O O O Gd O O O Ga Ga", "tags": "11011101000011110100001111110101011001101010001011111001111110011000000121112121222212212121211121221121211211122111211112222122112212222121112211111111111111111111", "positions_angstrom": [[7.877, 4.317, 11.001], [4.492, 9.242, 12.725], [5.738, 10.232, 6.3], [3.406, 3.737, 12.334], [1.446, 4.261, 13.915], [4.127, 0.507, 10.79], [6.43, 6.566, 7.529], [1.316, 5.378, 11.472], [1.25, 0.537, 7.414], [0.655, 1.933, 5.293], [3.642, 8.702, 6.739], [6.142, 5.999, 9.05], [3.43, 1.571, 16.456], [4.884, 6.424, 9.981], [10.059, 1.325, 9.152], [2.052, 0.666, 16.209], [0.728, 7.141, 7.93], [2.289, 1.965, 9.389], [9.621, 7.134, 5.383], [8.644, 1.46, 8.268], [10.139, 5.967, 7.687], [3.02, 0.403, 5.621], [4.845, 4.014, 11.608], [9.862, 9.606, 14.643], [9.046, 8.377, 13.921], [8.316, 1.85, 11.785], [10.328, 7.657, 11.741], [1.763, 4.05, 12.317], [0.461, 9.756, 5.188], [7.1, 3.062, 16.677], [0.999, 1.764, 8.45], [4.314, 4.971, 10.395], [2.16, 6.698, 7.277], [0.974, 7.192, 9.518], [5.784, 2.795, 11.031], [4.944, 6.432, 6.814], [1.363, 0.512, 5.797], [7.72, 2.379, 9.219], [10.261, 0.159, 13.475], [7.773, 0.113, 8.042], [3.109, 0.487, 9.529], [8.379, 9.39, 5.871], [6.391, 8.226, 14.476], [7.14, 9.61, 6.928], [4.124, 10.233, 6.678], [3.674, 7.267, 7.449], [4.788, 0.761, 16.19], [10.28, 2.947, 6.278], [1.177, 6.971, 11.096], [8.855, 7.825, 12.408], [3.912, 7.663, 12.445], [7.423, 2.764, 10.765], [1.002, 2.652, 11.979], [0.056, 8.493, 7.334], [9.87, 8.713, 5.881], [3.8, 0.236, 12.363], [7.854, 8.904, 11.724], [2.486, 7.756, 11.637], [6.78, 2.623, 15.146], [8.334, 4.1, 13.599], [9.864, 2.398, 14.761], [9.252, 5.818, 6.331], [8.962, 2.128, 6.816], [5.087, 7.232, 11.364], [7.532, 4.927, 12.469], [9.746, 4.379, 5.687], [3.961, 7.389, 9.044], [6.796, 8.162, 7.592], [7.65, 5.815, 6.736], [4.055, 0.388, 8.171], [0.745, 3.134, 7.593], [1.829, 10.088, 9.897], [5.099, 6.642, 22.109], [8.396, 4.123, 19.476], [6.903, 7.386, 16.11], [8.795, 5.624, 18.26], [5.098, 2.758, 23.582], [6.839, 8.234, 19.435], [3.348, 4.054, 23.212], [1.395, 0.512, 18.224], [1.599, 2.759, 23.585], [6.85, 9.305, 23.21], [10.349, 0.275, 21.824], [6.848, 2.804, 21.628], [7.226, 8.915, 17.406], [5.101, 8.01, 23.58], [5.098, -0.049, 23.634], [4.482, 1.316, 13.32], [3.346, 2.804, 21.628], [1.671, 5.594, 18.409], [3.349, 9.305, 23.21], [8.531, 9.417, 19.543], [6.846, 4.054, 23.212], [10.227, 2.954, 19.504], [3.31, 4.462, 17.858], [10.234, 1.614, 17.986], [3.349, 0.276, 21.821], [6.92, 6.505, 18.158], [8.596, 6.641, 22.11], [10.352, 8.055, 21.624], [1.876, 9.412, 19.39], [8.546, 1.676, 20.023], [10.349, 9.302, 23.211], [3.186, 1.732, 18.059], [3.35, 5.527, 21.823], [-0.072, 9.597, 17.929], [5.102, 1.692, 20.009], [1.598, 6.64, 22.108], [-0.03, 4.44, 17.958], [3.209, 2.863, 15.502], [-0.012, 7.003, 18.071], [8.599, 8.009, 23.581], [8.598, -0.049, 23.639], [6.739, 2.749, 19.542], [5.168, 9.284, 19.296], [8.233, 4.202, 16.655], [10.349, 2.802, 21.63], [8.631, 0.042, 17.76], [10.389, 8.357, 19.577], [3.444, 3.062, 19.573], [1.461, 1.594, 19.957], [5.1, 1.391, 22.11], [3.35, 8.054, 21.626], [1.598, 5.2, 23.636], [5.098, 5.2, 23.637], [5.01, 5.577, 18.278], [1.598, 1.391, 22.112], [8.6, 2.76, 23.585], [5.138, 6.852, 19.986], [8.087, 6.422, 12.542], [8.595, 5.2, 23.638], [6.847, 5.527, 21.823], [1.555, 6.897, 20.02], [6.852, 8.055, 21.625], [1.598, 8.009, 23.579], [6.851, 0.279, 21.822], [1.599, -0.05, 23.638], [3.529, 8.267, 19.585], [10.348, 4.054, 23.214], [3.354, 6.944, 18.096], [5.306, 6.105, 16.241], [8.764, 6.889, 19.934], [8.6, 1.392, 22.113], [10.346, 5.527, 21.824], [8.358, 2.068, 13.698], [7.105, 0.495, 13.772], [9.942, 4.516, 15.236], [5.093, 4.216, 19.821], [1.44, 1.771, 14.255], [1.64, 4.107, 19.773], [3.335, 5.23, 15.25], [5.892, 4.78, 12.637], [3.714, 6.71, 13.689], [2.225, 0.266, 12.674], [6.691, 9.333, 13.097], [1.343, 5.914, 16.139], [7.444, 1.76, 17.636], [5.953, 3.679, 17.644], [0.428, 0.556, 11.363], [0.639, 8.808, 15.278], [8.975, 10.285, 15.808], [8.879, 6.617, 16.106], [0.171, 7.392, 16.249], [5.666, 1.207, 14.689]]}, "run_times": ["melt and quench of 2 cells with the learned potential PET-MAD, 64 runs (164 atoms): 2,057 to 6,006 s each on 4 vCPUs (AMD EPYC, Intel Xeon).", "r²SCAN relaxation in VASP, 128 runs (164 atoms): 803 to 10,857 s each on 16 vCPUs (AMD EPYC, Intel Xeon).", "HSE06 single point in VASP, 4 runs (164 atoms): 1,574 to 2,315 s each on 16 vCPUs (AMD EPYC, Intel Xeon)."]}